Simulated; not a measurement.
{"formula": "La6InAl", "space_group": "P4/mmm", "property": "magnetic ground state among collinear orders", "method": {"name": "r²SCAN", "program": "dft", "known_error": "On metals with no moment on V to Ni or in an f shell in our tests, it told rightly whether a magnet has a net moment or is an antiferromagnet in 4 of 7, gave moments to 7 of 18 that have no magnetic order, and made weak magnets' moments several times too large. Its competing phases and elements may have used any of our builds. Put on one zero, their energies agreed within 0.13 meV per atom in nine of ten, but about one magnetic run in fifty ended in another state."}, "notes": ["The moments are spins alone, and a site's is that within a sphere whose radius is about 0.4 of its atom's shortest bond.", "A label such as La1 counts that element's sites, in the structure's order.", "The polarisation is averaged over about 0.1 eV."], "caution": "Some of these results are doubtful; see the notes after them.", "structure": {"cell": {"a": 5.036, "c": 10.059}, "sites": [["La", "1a", 0, 0, 0], ["La", "1b", 0, 0, 0.5], ["La", "4i", 0, 0.5, 0.2556], ["In", "1c", 0.5, 0.5, 0], ["Al", "1d", 0.5, 0.5, 0.5]], "relaxed_in": "r²SCAN", "starting_structure": "a calculated one from the Alexandria database"}, "values": {"magnetic_order": "ferromagnetic", "kind_of_order_is_decided_in_this_method": false, "net_moment_μB_per_formula_unit": 1.1, "magnetisation_T": 0.05, "site_moments_μB": {"La1": 0.09, "La2": 0.14, "La3": 0.11}, "spin_polarisation_at_fermi_level_percent": 14, "list_of_orders": [{"order": "parallel spins", "energy_meV_per_magnetic_atom": 0}, {"order": "no moments", "energy_meV_per_magnetic_atom": 1.2}]}, "ground_state": {"method": "r²SCAN", "program": "dft", "energy_above_hull_meV_per_atom": 23}, "notes_on_the_results": {"notes": ["By their coarse meshes of k-points, the list's energies can be several meV off.", "The magnetic order is undecided, since the lowest states are too close to rank with confidence. One of them has no moments, and the values are for another. DFT often gives a metal weak moments that the real one lacks, so this one's may not be real.", "This is the lowest state found from eight collinear starts. The list's distances and energies, per La, are from rougher runs with fewer k-points, on the structure relaxed from parallel spins. With the full k-points, and relaxed only where that promised a gain, the best other state lies 0.9 meV per La higher."]}}